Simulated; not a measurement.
{"formula": "K3InC12O12F18", "space_group": "P-3", "property": "spin–orbit splittings at the band edges", "method": {"name": "r²SCAN with spin–orbit coupling", "program": "dft", "known_error": "In our tests on 11 semiconductors with no atom heavier than tellurium, r²SCAN's split-off energies were typically 5% under the measured ones (in Carrier and Wei, arXiv:cond-mat/0403409), while its gaps are usually too narrow, and its spin splittings have had only one test against measurement (Sakano et al., arXiv:1205.3005)."}, "notes": ["The bands, and so the gap, were made self-consistent with spin–orbit coupling, with no atom moved.", "The crystal has an inversion, which with time reversal keeps every level twofold, so no band's spins are split.", "The remaining notes are on the crystal's structure and ground state.", "The gap in r²SCAN is typically 20 to 30% too narrow, by our tests."], "values": {"r²SCAN_gap_without_the_coupling_eV": 5.48, "r²SCAN_gap_with_the_coupling_eV": 5.48, "valence_top_at": "M", "conduction_bottom_at": "M", "valence_spin_splitting_meV": 0, "valence_spin_splitting_coefficient_α_eV_Å": 0, "conduction_spin_splitting_meV": 0, "conduction_spin_splitting_coefficient_α_eV_Å": 0}, "structure": {"cell": {"a": 10.027, "c": 7.474}, "sites": [["K", "1a", 0, 0, 0], ["K", "2d", "1/3", "2/3", 0.4319], ["In", "1b", 0, 0, 0.5], ["C", "6g", 0.0506, 0.4019, 0.8092], ["C", "6g", 0.0719, 0.3136, 0.6511], ["O", "6g", 0.0357, 0.1768, 0.6925], ["O", "6g", 0.1153, 0.3805, 0.5078], ["F", "6g", 0.0781, 0.3599, 0.9687], ["F", "6g", 0.0964, 0.6268, 0.1887], ["F", "6g", 0.1421, 0.5544, 0.7929]], "relaxed_in": "r²SCAN", "starting_structure": "a calculated one from the Materials Cloud three-dimensional crystals database, as copied in the data set Massive Atomic Diversity"}, "ground_state": {"method": "r²SCAN", "program": "dft", "energy_above_hull_meV_per_atom": 160, "magnetic_order": "none"}, "notes_on_the_results": {"notes": ["Without the coupling, neither edge is a threefold level that lies clear of the other bands, so no split-off energy is given."]}, "run_times": {"this_property": ["r²SCAN+SOC single point with band energies (46 atoms, 18 k-points, with a search for the band edges over many further k-points): 26 s on 16 vCPUs (AMD EPYC)."]}}